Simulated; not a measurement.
{"formula": "SmBi", "space_group": "Fm-3m", "property": "Seebeck coefficient against doping and temperature", "of": {"carriers": "holes"}, "method": {"name": "Boltzmann equation at a constant relaxation time, on HSE06's bands without spin–orbit coupling, as our own script fitted them to its levels and r²SCAN's", "program": "Our DFT code and BoltzTraP2 26.3.1", "known_error": "In our tests on five undoped semimetals at 300 K, it had the wrong sign in two, and missed the measured coefficients by 8 to 79 μV/K, while it gave another, Fe₂VAl, a false gap of about 1 eV. In later tests with our DFT code on ScAs and WSi₂, whose bands overlap by over 1 eV, it had the right signs, and missed their small coefficients by up to 7 μV/K. Our only test on a doped crystal whose bands overlap by over 0.1 eV in r²SCAN was Cu₃SbSe₄, which is really a semiconductor, and there it missed measured coefficients by up to 370 μV/K. Those tests were with spin–orbit coupling."}, "notes": ["Each mass is that of one parabolic band with as many holes and the same conductivity or Seebeck coefficient. Those are of the holes alone, and count the undoped crystal's own among them.", "While one sign of carrier conducts, the coefficient depends on how the relaxation time changes with energy, and not on its length. The second set of values has scattering in proportion to the density of states, which in doped crystals missed measurements by more, nearly always falling short, and sometimes had the wrong sign. Among undoped semimetals it had the measured sign in CoSi, NbP, NbAs, TaAs and ScAs, but on r²SCAN's bands not in Fe₂VAl.", "Doping only moves the Fermi level in the static crystal's bands, which is crude at 10²¹ per cm³. Phonon drag and polarons are left out, and whether the crystal can be so doped or so heated isn't calculated.", "The remaining notes are on the crystal's structure and ground state.", "Sm is calculated as trivalent, with its 4f electrons held in the core, so their moment and levels are left out. Its PAW file is pslibrary's, regenerated with an added f projector that was set by agreement with VASP.", "The ground state's values with spin–orbit coupling are our DFT code's without it, plus the changes that VASP finds in r²SCAN, since our DFT code can't add it with our PAW files that hold 4f electrons in the core."], "caution": "Some of these results are doubtful; see the notes after them.", "structure": {"cell": {"a": 6.387}, "sites": [["Sm", "4a", 0, 0, 0], ["Bi", "4b", 0.5, 0.5, 0.5]], "relaxed_in": "r²SCAN+rVV10", "starting_structure": "a measured one from the Crystallography Open Database"}, "values": {"net_doping_per_cm3": [1e+18, 1e+19, 1e+20, 1e+21], "seebeck_coefficient_microvolt_per_K": {"300 K": [-4, -4, -4, 5], "600 K": [-8, -8, -7, 9], "900 K": [-11, -11, -9, 14]}, "seebeck_coefficient_with_scattering_by_density_of_states_microvolt_per_K": {"300 K": [0, 0, 0, 0], "600 K": [0, 0, 0, -1], "900 K": [0, 0, -1, -3]}, "conductivity_over_relaxation_time_1e18_per_ohm_m_s": {"300 K": [120, 110, 110, 110], "600 K": [120, 120, 110, 120], "900 K": [120, 120, 120, 120]}, "undoped_seebeck_coefficient_microvolt_per_K": {"300 K": -4, "600 K": -8, "900 K": -12}, "undoped_seebeck_coefficient_with_scattering_by_density_of_states_microvolt_per_K": {"300 K": 0, "600 K": 0, "900 K": 0}, "undoped_conductivity_over_relaxation_time_1e18_per_ohm_m_s": {"300 K": 120, "600 K": 120, "900 K": 120}, "undoped_carriers_of_each_sign_per_cm3": {"300 K": 4e+20, "600 K": 4.1e+20, "900 K": 4.3e+20}, "fermi_level_below_the_valence_band_top_eV": {"300 K": [0.68, 0.68, 0.71, 0.99], "600 K": [0.68, 0.69, 0.71, 0.99], "900 K": [0.69, 0.69, 0.71, 0.99]}, "conductivity_mass_in_electron_masses": {"300 K": [0.2, 0.2, 0.21, 0.28], "600 K": [0.2, 0.21, 0.21, 0.28], "900 K": [0.21, 0.21, 0.22, 0.29]}, "seebeck_mass_in_electron_masses": {"300 K": [0.31, 0.31, 0.32, 0.42], "600 K": [0.32, 0.32, 0.33, 0.42], "900 K": [0.33, 0.33, 0.34, 0.44]}, "highest_power_factor_over_relaxation_time_1e10_W_per_m_K2_s": {"300 K": 0.23, "600 K": 1.0, "900 K": 2.5}, "doping_at_that_power_factor_per_cm3": {"300 K": 1e+21, "600 K": 1e+21, "900 K": 1e+21}, "seebeck_coefficient_at_that_power_factor_microvolt_per_K": {"300 K": 5, "600 K": 9, "900 K": 14}, "overlap_of_these_bands_eV": 1.1}, "ground_state": {"method": "r²SCAN+rVV10", "program": "our DFT code", "energy_above_hull_meV_per_atom": 0, "magnetic_order_without_4f_moments": "none"}, "notes_on_the_results": {"notes": ["The bands are r²SCAN's, corrected by a fit to HSE06's own levels at 78 k-points. Near the edges the fit misses a point that is left out of it by about 1 meV, on average.", "The bands have an overlap of 1.10 eV, against an overlap of 1.06 eV in r²SCAN. A narrow gap or an overlap can change much with the method, and these results with it. The 4f electrons of Sm are held in the core. That leaves out their moments, which would scatter the carriers, and their levels, which may lie in the gap and trap them.", "Within 0.3 eV of their top, the valence bands have maxima at Γ (one valley, shared by 3 bands).", "These bands leave out spin–orbit coupling, which our DFT code can't give with the PAW files that we made to hold 4f in the core. It would change the coefficient wherever it splits or moves a band's edge, and may well split the holes', which several bands share. In VASP's r²SCAN, the bands have an overlap of 1.16 eV with it, and an overlap of 1.04 eV without.", "BoltzTraP2 interpolated the bands from 527 k-points that symmetry leaves distinct, and misses further points in and around the overlap by about 3 meV.", "If the real crystal has a gap, even HSE06 may leave it too narrow or closed, since the structure was relaxed without one, which can move the bonds that set it.", "The undoped crystal's own electrons and holes change the coefficient by 10 μV/K or more up to 10²⁰ per cm³ at 300 K, up to 10²¹ at 600 K and up to 10²¹ at 900 K, and the second set's often at heavier doping and lower temperature too. Those values, of which some even have their sign reversed, hang on the overlap, and on giving electrons and holes the same relaxation time.", "The undoped values hang on the overlap, and the coefficient above all on the assumption that electrons and holes have the same relaxation time.", "The highest power factor is sought among the dopings of 10¹⁷ to 10²¹ per cm³ that give the coefficient the carriers' own sign, and leave the Fermi level within 0.5 eV of the overlap. At 300, 600 and 900 K it is still rising at one of those limits. At 300, 600 and 900 K its coefficient is under 100 μV/K in size, so the carriers' own conduction of heat would leave a poor thermoelectric."]}, "run_times": {"this_property": ["Our DFT code, r²SCAN single point, 2 runs (2 atoms): 6 s (5×5×5 k-mesh) and 11 s (15×15×15 k-mesh) on 4 vCPUs (Intel Xeon).", "Our DFT code, r²SCAN single point with band energies, 8 runs (2 atoms, 9×9×9 k-mesh): from 7 s (bands at 29 k-points) to 13 s (bands at 238 k-points) on 4 vCPUs (Intel Xeon), summing to 71 s.", "Gaussian-process model of a hybrid's correction to the bands, 4 runs: 2 to 3 s each on 4 vCPUs (AMD EPYC), summing to 9 s.", "Our DFT code, HSE06 single point with band energies, 3 runs (2 atoms, 5×5×5 k-mesh, light settings): from 37 s to 83 s (both of those: bands at 20 k-points) on 16 vCPUs (Intel Xeon), summing to 3.1 min.", "BoltzTraP2, band interpolation and Boltzmann transport (2 atoms, 6 bands, 527 irreducible k-points): 32 s on 4 vCPUs (AMD EPYC).", "BoltzTraP2, band interpolation and search for valleys (2 atoms, 6 bands, 527 irreducible k-points): 22 s on 4 vCPUs (AMD EPYC).", "Together these used 60 vCPU-minutes."]}}